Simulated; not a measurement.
{"series": "K through sheets with a six-atom hole (one ring)", "what_changes": "the sheet", "about": "These values are gathered from the members' own records, and the series may have further members that aren't given here. A pair of members is compared in the methods that have both. The methods disagree on it if two put it in opposite orders, each by more than any stated margin, and it's otherwise too close to tell if one is within that margin. Signs are counted likewise. A percentage is null where the mean size is within the margin. Agreement between methods doesn't show that they're right.", "quantities": [{"quantity": "the barrier for one neutral atom to pass through, from where it lands on the upper face (0 where it falls into the opening; a low one can hide a deep trap, as it leaves out the energy to get away), in eV", "methods_and_checks": ["Plane-wave PAW DFT in our DFT code, on a neutral, free-standing sheet. r²SCAN+rVV10 (in TaS₂ and NbS₂, rev-vdW-DF2) relaxed the minima and paths, which the learned potential PET-MAD-S 1.6 proposed, and the other functionals are single points at its structures. The barriers are unchecked, as we found no measured one for a metal's passage through a known opening. Against related measurements, mostly on supported sheets or bulk crystals, r²SCAN+rVV10 missed two of our marks. Taking a top under the free atom's energy plus 0.3 eV as passable, it gave 4 of 5 reported outcomes (3 of them inferred with DFT's help), but not the only one that was blocked, Au at bilayer silica. For K on graphene it gave a binding 46% (0.46 eV) stronger, and a height just over 7% lower, than those on graphite, against marks of 25% and 7%. It met our marks on 6 bond lengths in graphene's holes (1.2% off on average; 4 are EXAFS fits of N-doped carbon powders) and on adatoms' sites and magnetism (5 of 6 right, but not Co's site). The search can miss a lower path or minimum. A second one, with other random starts and twice the effort, moved 5 of 58 random cases' barriers by over 0.1 eV: one down by 0.4 eV (53%), and four up by 8 to 14%. Another learned potential led DFT to a barrier over 0.1 eV lower in 2 of 27 (by 4 to 5%), and to such a deeper minimum in 1 of 28 (by 7% of its binding). Cells about twice as large moved 10 barriers by 0.05 eV on average (1.5% of their mean, but 45% of the smallest), and their binding energies by up to 7%, though the cases that depend most on the k-mesh weren't among them. In 4 cases VASP, on the same structures, differed by up to 0.02 eV in the barrier (at most 8%) and up to 0.13 eV in the binding energy (29% of that one)."], "members": [{"member": "graphene", "note": "In r²SCAN+rVV10 the opening holds the atom 1.6 eV more tightly than the perfect sheet does, so getting away costs more than passing.", "r²SCAN+rVV10": 0.09, "HSE06+rVV10": 0.07, "rev-vdW-DF2": 0.13, "RPBE": 0.19}, {"member": "monolayer h-BN", "note": "In r²SCAN+rVV10 the opening holds the atom 3.2 eV more tightly than the perfect sheet does, so getting away costs more than passing. The program couldn't confirm that the top is a first-order saddle.", "r²SCAN+rVV10": 0.0, "HSE06+rVV10": 0.0, "rev-vdW-DF2": 0.0, "RPBE": 0.0}], "agreement": {"margin": 0.1, "all methods": {"on_each_member's_sign": {"agree": 0, "disagree": 0, "too_close_to_tell": 2}, "on_each_pair's_order": {"agree": 0, "disagree": 0, "too_close_to_tell": 1}}, "HSE06+rVV10 against r²SCAN+rVV10": {"on_each_member's_sign": {"agree": 0, "disagree": 0, "too_close_to_tell": 2}, "on_each_pair's_order": {"agree": 0, "disagree": 0, "too_close_to_tell": 1}, "mean_difference": -0.01, "mean_absolute_difference_as_percent_of_the_mean_size": null, "mean_absolute_difference_in_changes_between_members_as_percent_of_their_mean_size": null}, "rev-vdW-DF2 against r²SCAN+rVV10": {"on_each_member's_sign": {"agree": 0, "disagree": 0, "too_close_to_tell": 2}, "on_each_pair's_order": {"agree": 0, "disagree": 0, "too_close_to_tell": 1}, "mean_difference": 0.02, "mean_absolute_difference_as_percent_of_the_mean_size": null, "mean_absolute_difference_in_changes_between_members_as_percent_of_their_mean_size": null}, "RPBE against r²SCAN+rVV10": {"on_each_member's_sign": {"agree": 0, "disagree": 0, "too_close_to_tell": 2}, "on_each_pair's_order": {"agree": 0, "disagree": 0, "too_close_to_tell": 1}, "mean_difference": 0.05, "mean_absolute_difference_as_percent_of_the_mean_size": null, "mean_absolute_difference_in_changes_between_members_as_percent_of_their_mean_size": null}}}, {"quantity": "the atom's binding energy in the deepest minimum that was found at the opening with the sheet's atoms in their places, from the free atom (positive where it binds), in eV", "methods_and_checks": ["Plane-wave PAW DFT in our DFT code, on a neutral, free-standing sheet. r²SCAN+rVV10 (in TaS₂ and NbS₂, rev-vdW-DF2) relaxed the minima and paths, which the learned potential PET-MAD-S 1.6 proposed, and the other functionals are single points at its structures. The barriers are unchecked, as we found no measured one for a metal's passage through a known opening. Against related measurements, mostly on supported sheets or bulk crystals, r²SCAN+rVV10 missed two of our marks. Taking a top under the free atom's energy plus 0.3 eV as passable, it gave 4 of 5 reported outcomes (3 of them inferred with DFT's help), but not the only one that was blocked, Au at bilayer silica. For K on graphene it gave a binding 46% (0.46 eV) stronger, and a height just over 7% lower, than those on graphite, against marks of 25% and 7%. It met our marks on 6 bond lengths in graphene's holes (1.2% off on average; 4 are EXAFS fits of N-doped carbon powders) and on adatoms' sites and magnetism (5 of 6 right, but not Co's site). The search can miss a lower path or minimum. A second one, with other random starts and twice the effort, moved 5 of 58 random cases' barriers by over 0.1 eV: one down by 0.4 eV (53%), and four up by 8 to 14%. Another learned potential led DFT to a barrier over 0.1 eV lower in 2 of 27 (by 4 to 5%), and to such a deeper minimum in 1 of 28 (by 7% of its binding). Cells about twice as large moved 10 barriers by 0.05 eV on average (1.5% of their mean, but 45% of the smallest), and their binding energies by up to 7%, though the cases that depend most on the k-mesh weren't among them. In 4 cases VASP, on the same structures, differed by up to 0.02 eV in the barrier (at most 8%) and up to 0.13 eV in the binding energy (29% of that one)."], "members": [{"member": "graphene", "r²SCAN+rVV10": 3.1, "HSE06+rVV10": 3.1, "rev-vdW-DF2": 3.34, "RPBE": 2.86}, {"member": "monolayer h-BN", "note": "The program couldn't confirm that the top is a first-order saddle.", "r²SCAN+rVV10": 3.37, "HSE06+rVV10": 3.26, "rev-vdW-DF2": 3.0, "RPBE": 2.65}], "agreement": {"margin": 0.1, "all methods": {"on_each_member's_sign": {"agree": 2, "disagree": 0}, "on_each_pair's_order": {"agree": 0, "disagree": 1}}, "HSE06+rVV10 against r²SCAN+rVV10": {"on_each_member's_sign": {"agree": 2, "disagree": 0}, "on_each_pair's_order": {"agree": 1, "disagree": 0}, "mean_difference": -0.055, "mean_absolute_difference_as_percent_of_the_mean_size": 1.7, "mean_absolute_difference_in_changes_between_members_as_percent_of_their_mean_size": 40.7}, "rev-vdW-DF2 against r²SCAN+rVV10": {"on_each_member's_sign": {"agree": 2, "disagree": 0}, "on_each_pair's_order": {"agree": 0, "disagree": 1}, "mean_difference": -0.065, "mean_absolute_difference_as_percent_of_the_mean_size": 9.4, "mean_absolute_difference_in_changes_between_members_as_percent_of_their_mean_size": 225.9}, "RPBE against r²SCAN+rVV10": {"on_each_member's_sign": {"agree": 2, "disagree": 0}, "on_each_pair's_order": {"agree": 0, "disagree": 1}, "mean_difference": -0.48, "mean_absolute_difference_as_percent_of_the_mean_size": 14.8, "mean_absolute_difference_in_changes_between_members_as_percent_of_their_mean_size": 177.8}}}]}